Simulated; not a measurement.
{"material": "amorphous SiO₂/largely crystalline HfO₂ with an oxide layer of 75% Nd and 25% In", "family": "dipole layers between amorphous silica and largely crystalline hafnia", "design": {"dopant": "In", "codopant": "Nd", "share": 75}, "added_cations_1e14_per_cm2": {"In": 1.81, "Nd": 5.44}, "method": "Learned potentials made this structure. NEP89 quenched the two films, and PET-MAD relaxed them, and then, with every mass set to 25 u, melted the middle of the stack at 5000 K, held it at 3200 K for 4.5 ps, cooled it to 1400 K in 9 ps and then to 100 K, and relaxed it. r²SCAN in our DFT code at 500 eV (PAW, Γ point, dipole correction) then relaxed it for up to 12 steps, towards 0.12 eV/Å. Atoms tagged 0 stayed where the potentials put them, and those tagged 2 moved as one body. The undoped stacks' and crystalline oxides' values were calculated beforehand in our DFT code, with the same PAW files. A threshold shift is the vacuum step of a blank, which is the same stack with a layer of HfO₂, less this stack's. The learned potential is poor for open 4f shells, so it melted La in place of Nd, and only the DFT relaxation tells the two apart. There Nd is trivalent, with its 4f electrons held in the core, so their levels are left out of the gap.", "check_against_measurements": "This method missed its check: for six elements, differences between mean shifts were 0.32 V off, where 0.25 was allowed and predicting no change gives 0.44. That supports a large change's direction, and not its size. The other quantities are unchecked. No measured shift was compared for In. No measured shift was compared for Nd.", "limits": "There is no silicon channel, gate metal or fixed charge, and the layer was put at the interface by hand. The potentials have no explicit long-range electrostatics. PET-MAD's energies favour large dipoles more than r²SCAN's do, so it probably exaggerates differences between layers. The slab's free faces can set its gap. The melt's height is fixed by an assumed volume for each oxide, which the added thickness mostly repeats.", "note": "This is one small glass. Its step scatters from glass to glass by 0.6 to 1.2 V, depending on the layer, so only the mean of many is a prediction. A state's shares are as our DFT code divides it among the atoms, and another division would give other shares.", "caution": "Some of these results are doubtful; see the notes after them.", "zero_of_the_shifts": "The blank only adds HfO₂ to HfO₂, which should shift nothing, yet its vacuum step lies 0.26 ± 0.05 V from that of the stack with no layer, for an unknown cause. So the zero of these shifts is unsure by about that much, and those from the blank were mostly more negative than the measured ones.", "threshold_shift_of_all_cells_V": {"mean": -0.506, "standard_error": 0.07, "cells": 128, "mean_from_the_stack_with_no_layer": -0.242}, "r2SCAN": {"vacuum_step_hafnia_less_silica_eV": -0.942, "slab_gap_eV": 3.512, "highest_filled_state_shares": {"O": 0.95, "Si": 0.01, "Hf": 0.01, "Nd": 0.02, "In": 0.01}, "lowest_empty_state_shares": {"O": 0.56, "Si": 0.02, "Hf": 0.06, "Nd": 0.04, "In": 0.32}, "threshold_shift_V": -0.68, "largest_force_left_eV_per_angstrom": 0.353, "dopants": {"In": {"effective_coordination_number": 3.8, "oxygen_bond_angstrom": 2.092, "share_of_its_oxygens_on_Si": 0.14, "share_of_its_oxygens_on_Hf": 0.57}, "Nd": {"effective_coordination_number": 5.0, "oxygen_bond_angstrom": 2.373, "share_of_its_oxygens_on_Si": 0.52, "share_of_its_oxygens_on_Hf": 0.38}}, "Si_O_Si_bridges": 43, "oxygens_on_one_Si": 10, "O_O_bonds": 0}, "structure_from_the_learned_potentials": {"cell_angstrom": [10.5, 10.5, 29.0], "elements": "O Si O Si O O O Si Si Si Si O O O O O O O Si O O O O O O O O Si Si O O O Si Si Si Si O O O O O Si O Si Si O O Si O O O Si Si Si O O Si O O O O O O O O O O Si Si O O Si O O O O Hf O Hf O Hf O O O O O O O Hf O O O O Hf O Hf Hf Hf Hf Hf O O O O O O O O Hf Hf O O O O O O O O Hf Hf O O Hf O Hf O O Hf O Hf O Hf O O Hf O Hf O Hf Hf O Hf O O Nd O Nd O In O O O Nd O O O In O O Nd Nd O O Nd", "tags": "11100011011101111000110011011101001011001111000111100000000100000100000112211211111112122112122122112222121111211122211212222222211211212212112211111111111111111111", "positions_angstrom": [[5.386, 2.951, 12.322], [2.056, 9.72, 11.898], [6.267, 2.618, 9.683], [8.991, 2.382, 6.362], [5.299, 9.043, 7.261], [9.316, 6.219, 5.276], [0.482, 9.23, 12.253], [7.796, 0.596, 11.548], [4.609, 7.704, 7.844], [1.821, 4.474, 11.537], [5.39, 2.086, 10.969], [1.94, 0.12, 10.537], [9.418, 9.768, 7.623], [8.219, 1.444, 12.842], [6.883, 5.759, 9.733], [2.613, 5.79, 12.08], [4.329, 5.166, 9.55], [3.86, 3.095, 8.149], [1.38, 1.75, 6.721], [6.755, 5.609, 5.268], [2.065, 3.149, 12.42], [4.874, 7.656, 9.424], [10.026, 8.776, 5.275], [5.055, 3.831, 6.009], [2.363, 0.038, 13.247], [8.429, 1.219, 10.158], [8.08, 2.36, 7.716], [7.746, 7.843, 16.221], [9.341, 5.534, 11.589], [9.471, 7.142, 11.916], [10.437, 7.407, 7.473], [6.157, 0.644, 11.364], [5.292, 5.45, 5.942], [2.692, 6.386, 6.293], [2.799, 1.027, 9.485], [8.342, 5.941, 8.902], [8.974, 7.994, 15.246], [9.431, 5.416, 9.936], [0.071, 2.704, 6.634], [8.96, 0.892, 5.657], [2.027, 4.247, 9.902], [3.633, 7.038, 12.394], [0.23, 4.734, 11.956], [9.71, 8.644, 11.407], [9.948, 10.167, 6.125], [8.339, 5.241, 7.461], [8.464, 3.611, 5.443], [7.385, 1.647, 8.979], [8.403, 9.566, 11.672], [8.113, 7.869, 17.859], [2.968, 8.388, 11.693], [4.161, 2.634, 6.627], [5.199, 0.071, 7.776], [8.218, 5.172, 5.842], [0.951, 0.298, 6.122], [2.693, 2.35, 5.955], [10.4, 7.28, 5.843], [2.547, 5.174, 7.386], [3.906, 0.121, 8.754], [10.27, 8.693, 9.889], [8.208, 7.57, 8.742], [5.4, 6.366, 7.309], [3.919, 6.022, 5.258], [6.625, 0.3, 8.483], [1.715, 1.569, 8.284], [3.799, 1.868, 10.536], [4.995, 1.237, 6.65], [9.597, 8.398, 8.473], [3.162, 4.442, 8.714], [3.12, 7.67, 7.187], [1.366, 6.71, 5.441], [5.388, 6.254, 10.112], [5.485, 4.452, 18.06], [1.948, 9.664, 23.737], [1.949, 6.166, 23.741], [2.959, 2.714, 19.912], [4.156, 4.404, 19.605], [1.946, 2.663, 23.738], [6.746, 9.703, 18.402], [8.223, 6.202, 19.78], [4.163, 0.953, 19.598], [4.477, 4.108, 14.768], [8.024, 4.46, 17.957], [5.517, 6.135, 20.045], [6.778, 2.731, 16.082], [4.353, 4.416, 21.728], [5.536, 7.926, 18.148], [9.603, 4.422, 21.727], [3.099, 7.914, 23.313], [5.519, 9.683, 20.072], [0.299, 0.932, 18.115], [9.606, 7.914, 21.728], [0.258, 9.664, 20.042], [3.096, 0.914, 23.31], [6.874, 0.916, 21.924], [1.56, 6.286, 18.361], [0.513, 9.664, 22.208], [5.764, 6.166, 22.212], [4.137, 7.895, 19.618], [9.448, 7.93, 19.6], [9.6, 0.92, 21.725], [1.628, 4.416, 21.923], [9.639, 9.668, 23.676], [9.637, 2.668, 23.678], [0.208, 4.359, 18.104], [9.641, 6.166, 23.683], [5.516, 0.84, 18.07], [8.239, 2.634, 19.675], [1.626, 9.725, 18.269], [9.299, 4.406, 19.611], [6.878, 4.417, 21.922], [3.028, 9.67, 19.755], [0.256, 2.674, 20.055], [2.994, 6.13, 19.825], [4.349, 0.915, 21.728], [7.2, 6.165, 23.741], [4.39, 9.667, 23.685], [6.908, 6.442, 16.121], [6.789, 2.687, 18.116], [8.345, 0.916, 23.309], [1.424, 3.185, 15.492], [4.39, 6.163, 23.681], [8.349, 7.915, 23.312], [1.633, 7.915, 21.922], [3.096, 4.413, 23.312], [7.197, 2.668, 23.739], [6.88, 7.914, 21.924], [5.76, 2.667, 22.211], [7.199, 9.664, 23.738], [9.372, 0.892, 19.541], [9.867, 0.623, 14.841], [5.761, 9.664, 22.213], [8.009, 0.836, 17.857], [8.236, 9.627, 19.772], [0.51, 2.666, 22.209], [2.056, 9.638, 16.265], [8.347, 4.416, 23.311], [1.624, 0.915, 21.921], [1.563, 2.613, 18.464], [0.512, 6.167, 22.212], [5.508, 2.671, 19.971], [6.749, 6.081, 18.334], [4.355, 7.921, 21.73], [4.387, 2.665, 23.68], [10.396, 2.414, 13.49], [8.125, 4.921, 12.389], [6.786, 4.544, 14.286], [2.851, 7.845, 17.997], [2.912, 4.681, 15.813], [5.075, 0.345, 14.717], [9.048, 3.852, 14.757], [3.831, 7.366, 13.959], [0.399, 9.194, 14.818], [5.069, 6.56, 11.696], [6.781, 9.194, 16.212], [0.258, 6.176, 20.009], [10.343, 4.54, 16.071], [2.762, 4.373, 17.947], [0.312, 7.977, 18.098], [7.46, 0.803, 15.177], [3.765, 2.025, 13.771], [2.794, 1.04, 18.056], [1.356, 6.03, 16.218], [4.226, 8.994, 15.609]]}, "structure_after_r2SCAN": {"cell_angstrom": [10.5, 10.5, 29.0], "elements": "O Si O Si O O O Si Si Si Si O O O O O O O Si O O O O O O O O Si Si O O O Si Si Si Si O O O O O Si O Si Si O O Si O O O Si Si Si O O Si O O O O O O O O O O Si Si O O Si O O O O Hf O Hf O Hf O O O O O O O Hf O O O O Hf O Hf Hf Hf Hf Hf O O O O O O O O Hf Hf O O O O O O O O Hf Hf O O Hf O Hf O O Hf O Hf O Hf O O Hf O Hf O Hf Hf O Hf O O Nd O Nd O In O O O Nd O O O In O O Nd Nd O O Nd", "tags": "11100011011101111000110011011101001011001111000111100000000100000100000112211211111112122112122122112222121111211122211212222222211211212212112211111111111111111111", "positions_angstrom": [[5.499, 2.824, 12.367], [2.11, 9.81, 11.865], [6.34, 2.589, 9.726], [8.991, 2.382, 6.362], [5.299, 9.043, 7.261], [9.316, 6.219, 5.276], [0.616, 9.136, 12.223], [7.985, 0.558, 11.431], [4.609, 7.704, 7.844], [1.842, 4.47, 11.517], [5.48, 1.995, 11.0], [1.945, 0.099, 10.457], [9.418, 9.768, 7.623], [8.528, 1.485, 12.619], [6.882, 5.754, 9.707], [2.541, 5.89, 11.966], [4.328, 5.169, 9.544], [3.86, 3.095, 8.149], [1.38, 1.75, 6.721], [6.755, 5.609, 5.268], [2.221, 3.239, 12.475], [4.868, 7.653, 9.425], [10.026, 8.776, 5.275], [5.055, 3.831, 6.009], [2.281, 0.302, 13.105], [8.552, 1.122, 10.008], [8.08, 2.36, 7.716], [8.043, 7.908, 15.632], [9.398, 5.486, 11.502], [9.61, 7.074, 11.852], [10.437, 7.407, 7.473], [6.338, 0.587, 11.339], [5.292, 5.45, 5.942], [2.692, 6.386, 6.293], [2.827, 1.05, 9.474], [8.342, 5.941, 8.902], [9.338, 7.643, 14.76], [9.49, 5.403, 9.854], [0.071, 2.704, 6.634], [8.96, 0.892, 5.657], [2.041, 4.203, 9.894], [3.648, 7.036, 12.352], [0.242, 4.632, 11.904], [9.825, 8.58, 11.386], [9.948, 10.167, 6.125], [8.339, 5.241, 7.461], [8.464, 3.611, 5.443], [7.418, 1.623, 8.964], [8.528, 9.516, 11.642], [8.405, 8.037, 17.271], [3.13, 8.52, 11.824], [4.161, 2.634, 6.627], [5.199, 0.071, 7.776], [8.218, 5.172, 5.842], [0.951, 0.298, 6.122], [2.693, 2.35, 5.955], [10.4, 7.28, 5.843], [2.547, 5.174, 7.386], [3.906, 0.121, 8.754], [10.338, 8.666, 9.856], [8.208, 7.57, 8.742], [5.4, 6.366, 7.309], [3.919, 6.022, 5.258], [6.625, 0.3, 8.483], [1.715, 1.569, 8.284], [3.881, 1.815, 10.545], [4.995, 1.237, 6.65], [9.597, 8.398, 8.473], [3.162, 4.442, 8.714], [3.12, 7.67, 7.187], [1.366, 6.71, 5.441], [5.398, 6.247, 10.091], [5.826, 4.713, 17.507], [2.293, 9.975, 23.087], [2.294, 6.477, 23.091], [3.272, 3.068, 19.134], [4.413, 4.74, 18.96], [2.291, 2.975, 23.088], [7.091, 9.962, 17.804], [8.556, 6.457, 19.196], [4.461, 1.3, 18.94], [4.565, 4.187, 14.474], [8.374, 4.738, 17.287], [5.828, 6.487, 19.412], [6.881, 2.906, 15.57], [4.698, 4.728, 21.078], [5.809, 8.25, 17.473], [9.947, 4.733, 21.077], [3.444, 8.226, 22.663], [5.874, 9.945, 19.444], [0.624, 1.234, 17.456], [9.951, 8.225, 21.078], [0.597, 9.972, 19.403], [3.44, 1.226, 22.66], [7.218, 1.228, 21.274], [1.869, 6.59, 17.76], [0.858, 9.975, 21.558], [6.108, 6.477, 21.562], [4.458, 8.202, 19.002], [9.788, 8.219, 18.952], [9.944, 1.232, 21.075], [1.973, 4.728, 21.273], [9.984, 9.979, 23.026], [9.982, 2.98, 23.028], [0.515, 4.791, 17.541], [9.986, 6.477, 23.033], [5.838, 1.082, 17.464], [8.553, 2.926, 19.068], [1.968, 10.092, 17.653], [9.627, 4.671, 19.005], [7.222, 4.728, 21.272], [3.376, 10.003, 19.103], [0.582, 2.981, 19.355], [3.29, 6.465, 19.268], [4.694, 1.227, 21.078], [7.545, 6.477, 23.091], [4.735, 9.978, 23.035], [7.023, 6.622, 15.584], [7.072, 2.939, 17.567], [8.689, 1.228, 22.659], [1.605, 3.375, 15.463], [4.735, 6.475, 23.031], [8.694, 8.226, 22.662], [1.978, 8.226, 21.272], [3.44, 4.725, 22.662], [7.542, 2.979, 23.089], [7.225, 8.226, 21.274], [6.104, 2.978, 21.561], [7.544, 9.976, 23.088], [9.723, 1.2, 18.898], [9.989, 0.467, 14.696], [6.106, 9.976, 21.562], [8.314, 1.115, 17.261], [8.586, 9.9, 19.136], [0.855, 2.978, 21.558], [2.487, 9.874, 15.722], [8.692, 4.728, 22.661], [1.969, 1.226, 21.271], [1.847, 2.966, 17.606], [0.857, 6.478, 21.562], [5.823, 2.942, 19.355], [7.069, 6.324, 17.77], [4.7, 8.233, 21.08], [4.732, 2.977, 23.03], [10.688, 2.289, 13.528], [8.072, 4.972, 12.16], [6.824, 4.602, 14.018], [3.195, 8.106, 17.373], [3.008, 5.184, 15.088], [5.27, 0.354, 14.426], [9.243, 3.84, 14.406], [3.812, 7.123, 13.973], [0.64, 9.108, 14.675], [5.079, 6.544, 11.682], [7.211, 9.318, 15.551], [0.604, 6.567, 19.389], [10.354, 4.974, 15.574], [3.072, 4.874, 17.282], [0.612, 8.36, 17.384], [7.61, 0.96, 14.726], [3.884, 2.04, 13.891], [3.13, 1.381, 17.353], [1.414, 6.401, 15.564], [4.577, 8.946, 15.348]]}, "notes_on_the_results": {"known_limit": "Where our DFT code holds a lanthanide's 4f shell in the core, it uses pslibrary's PAW files with an added f projector. That projector was set by agreement with VASP, so a repeat in VASP isn't wholly independent. "}, "run_times": ["melt and quench of 2 cells with the learned potential PET-MAD, 64 runs (164 atoms): 2,383 to 6,488 s each on 4 vCPUs (AMD EPYC, Intel Xeon).", "r²SCAN relaxation in our DFT code, 128 runs (164 atoms): 178 to 1,226 s each on 16 vCPUs (AMD EPYC, Intel Xeon).", "HSE06 single point in our DFT code, 4 runs (164 atoms): 500 to 1,017 s each on 16 vCPUs (AMD EPYC, Intel Xeon)."]}